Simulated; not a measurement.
{"formula": "Al2SnO5", "space_group": "Cmcm", "property": "elastic stiffness", "method": {"name": "r²SCAN, from the stresses under strains of about 1% with the atoms relaxed, at 0 K", "program": "dft", "known_error": "In our tests of r²SCAN on semiconductors and insulators without moments, the bulk modulus was typically 6% from the measured one (167 crystals), and the shear modulus 4%, mostly too high (57)."}, "notes": ["The constants are the independent ones, in Voigt's notation, with x along a and y in the plane of a and b.", "The first three moduli are a polycrystal's, as Hill's means of Reuss's and Voigt's bounds, and they give the sound speeds and the Debye temperature. The hydrostatic bulk modulus is a single crystal's, in the limit of zero pressure. The minimum conductivity is Cahill's estimate of what vibrations alone would carry in the same solid fully disordered, at high temperature, and isn't the crystal's.", "An elastically stable crystal can still have unstable vibrations.", "The values leave out spin–orbit coupling.", "The remaining notes are on the crystal's structure and ground state.", "The gap in r²SCAN is typically 20 to 30% too narrow, by our tests."], "values": {"bulk_modulus_GPa": 187, "shear_modulus_GPa": 85.9, "young_modulus_GPa": 223, "poisson_ratio": 0.3, "elastically_stable": true, "elastic_constants_GPa": {"C11": 299, "C12": 131, "C13": 153, "C22": 334, "C23": 111, "C33": 265, "C44": 86.1, "C55": 117, "C66": 69.8}, "density_g_per_cm3": 4.79, "hydrostatic_bulk_modulus_GPa": 186, "bulk_modulus_bounds_GPa": [186, 187], "shear_modulus_bounds_GPa": [83.7, 88.2], "universal_anisotropy_index": 0.27, "bulk_over_shear_modulus": 2.17, "young_moduli_along_x_y_z_GPa": [196, 266, 180], "linear_compressibilities_along_x_y_z_per_TPa": [1.48, 1.68, 2.22], "longitudinal_sound_speed_km_per_s": 7.93, "transverse_sound_speed_km_per_s": 4.23, "mean_sound_speed_km_per_s": 4.73, "debye_temperature_K": 634, "minimum_lattice_thermal_conductivity_W_per_m_K": 1.9}, "structure": {"cell": {"a": 3.637, "b": 9.571, "c": 10.057}, "sites": [["Al", "8f", 0, 0.1361, 0.0528], ["Sn", "4c", 0, 0.8133, 0.25], ["O", "4c", 0, 0.2226, 0.25], ["O", "8f", 0, 0.0435, 0.6097], ["O", "8f", 0, 0.3102, 0.5659]], "relaxed_in": "r²SCAN", "starting_structure": "a calculated one from the Alexandria database"}, "ground_state": {"method": "r²SCAN", "program": "dft", "energy_above_hull_meV_per_atom": 98, "magnetic_order": "none"}, "run_times": {"this_property": ["r²SCAN relaxation in a fixed cell for the elastic constants (16 atoms, 108 k-points, 4 steps): 17 s on 4 vCPUs (Intel Xeon 6975P-C).", "r²SCAN relaxation in a fixed cell for the elastic constants, 6 runs (16 atoms, 108 k-points): from 13 s (1 step) to 33 s (5 steps) on 16 vCPUs (Intel Xeon), summing to 2.4 min.", "Together these used 40 vCPU-minutes."]}}